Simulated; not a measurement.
{"material": "amorphous Hf₈₆Ta₁₄ oxide", "family": "amorphous high-κ oxides", "design": {"base": "Hf", "second": "Ta", "second_percent": 14, "third": null, "third_percent": 0, "fourth": null, "fourth_percent": 0, "nitrogen": 0}, "nominal_atomic_percent": {"Hf": 28.01, "O": 67.43, "Ta": 4.56}, "method": "One cell of this glass, which learned potentials quenched from the melt and DFT then relaxed. One cell's values scatter about the glass's. Springs kept the hot anions from pairing. So fast a quench leaves more disorder than a real glass has, and the composition may really crystallise or unmix. VASP then calculated the cells in r²SCAN+rVV10 at one k-point, without spin. A cell counts as relaxed if no force is over 0.15 eV/Å. A learned potential proposes how the ions follow a strain or a field, and directions in which it slides are pinned. That can leave one cell's modulus a fifth too high. The moduli are Voigt's averages, an upper bound. Neighbours are counted within 1.32 times the cation's usual distance to its three nearest anions, and their means are over the cations. The mean bond length averages each kind of bond's median. The formation energy is from the elements' crystals and molecules, whose runs had their own cutoff and k-meshes, with no correction. The electrons' responses are plain r²SCAN's. The spectrum is of independent electrons on a finer mesh, with the empty bands raised by HSE06's shift. Tauc's line is fitted where α is 30,000 to 200,000 per cm, and no gap is given where it ends well below the cells' lowest transitions. The index is at 633 nm, from ε∞ in a finite field, with that spectrum's dispersion.", "check_against_measurements": {"summary": "Against measurements on dense films and bulk glasses of oxides and oxynitrides, this method's mean error, and its root-mean-square error in a change, were: density 1% low and 5% (45 cases); Young's modulus 18% low and 21% (29 cases); index 1% high and 3% (34 cases); dielectric constant κ 3% low and 37% (76 cases); Tauc gap 13% low and 23% (31 cases, and 1 with no value). Over amorphous materials of all sorts, they were 1% high and 2% for 50 bond lengths, and 1% high and 13% for 53 coordination numbers. No formation energy or thermal conductivity was compared.", "properties": {"density": {"bar": "met", "least_change_taken_as_resolved": "12%"}, "Young's modulus": {"bar": "missed, with an error in a change of 21% (23% among films), against a bar of 11% and 64% for predicting no change", "least_change_taken_as_resolved": "26%"}, "refractive index": {"bar": "missed, with an error in a change of 4.1% among films, against a bar of 3.5% and 19% for predicting no change", "least_change_taken_as_resolved": "7%"}, "dielectric constant κ": {"bar": "missed, with an error in a change of 37% (45% among films), against a bar of 15% and 90% for predicting no change", "least_change_taken_as_resolved": "57%"}, "Tauc gap": {"bar": "missed, with an error in a change of 23%, against a bar of 9% and 39% for predicting no change", "least_change_taken_as_resolved": "26%"}, "mean bond length": {"bar": "missed, with an error in a change of 2.7% among films, against a bar of 2% and 22% for predicting no change", "least_change_taken_as_resolved": "4%"}, "mean coordination number": {"bar": "missed, with an error in a change of 13% (15% among films), against a bar of 10% and 69% for predicting no change", "least_change_taken_as_resolved": "17%"}}}, "atoms_in_the_cell": {"Hf": 28, "O": 66, "Ta": 4}, "density_g_per_cm3": 9.232, "youngs_modulus_gpa": 132.202, "mean_coordination": 6.344, "mean_bond_length_angstrom": 2.091, "formation_energy_ev_per_atom": -3.61, "static_dielectric_constant": 18.649, "refractive_index": 2.096, "tauc_gap_ev": 4.986, "bulk_modulus_gpa": 112.085, "shear_modulus_gpa": 50.714, "electronic_dielectric_constant": 4.258, "hse06_gap_between_levels_at_gamma_ev": 5.008, "failures": [], "structure_from_the_learned_potential": {"cubic_cell_side_angstrom": 10.774, "positions_angstrom": {"Hf": [[9.183, 10.702, 4.281], [3.826, 7.659, 10.129], [8.797, 5.944, 1.112], [0.167, 7.711, 3.31], [6.1, 3.371, 3.265], [5.711, 0.254, 4.859], [9.949, 2.772, 3.024], [8.489, 5.414, 4.645], [7.663, 9.107, 9.916], [10.739, 8.031, 10.274], [3.978, 0.696, 0.185], [7.841, 8.132, 6.701], [9.99, 5.367, 7.773], [6.588, 6.201, 9.054], [4.309, 3.783, 8.642], [4.139, 8.47, 2.37], [0.77, 0.416, 1.608], [2.149, 7.577, 6.805], [8.525, 3.146, 10.313], [2.175, 9.802, 4.401], [1.128, 2.338, 9.265], [6.015, 0.531, 8.271], [5.177, 6.295, 5.56], [2.852, 2.209, 3.553], [3.016, 0.586, 7.144], [1.078, 5.259, 0.361], [4.266, 4.692, 1.001], [10.738, 9.862, 7.613]], "O": [[3.452, 7.171, 5.406], [2.406, 4.969, 1.682], [6.256, 9.191, 2.123], [1.08, 2.47, 2.528], [3.442, 7.928, 8.24], [9.073, 8.664, 3.371], [8.63, 4.047, 8.472], [2.036, 4.09, 9.759], [5.988, 4.751, 1.906], [9.416, 9.742, 6.138], [6.003, 4.587, 4.826], [5.966, 7.879, 9.988], [4.615, 5.551, 9.767], [8.755, 7.715, 0.211], [0.924, 8.124, 5.098], [7.19, 9.693, 7.967], [2.559, 0.368, 2.585], [7.392, 2.307, 0.994], [6.035, 7.122, 7.191], [4.907, 1.986, 4.39], [0.544, 9.476, 0.701], [4.01, 0.434, 8.946], [7.522, 1.934, 8.844], [4.247, 9.794, 4.079], [2.034, 9.675, 6.556], [10.187, 2.128, 10.113], [7.227, 6.961, 5.091], [10.36, 5.898, 9.652], [5.324, 2.379, 7.595], [7.139, 9.433, 4.934], [5.342, 7.331, 3.673], [4.437, 2.876, 10.447], [7.13, 1.388, 6.239], [0.324, 10.191, 3.549], [1.072, 5.805, 6.793], [0.358, 3.568, 7.58], [7.591, 5.095, 10.515], [6.163, 4.554, 7.896], [3.65, 4.953, 6.939], [9.878, 4.171, 1.046], [2.739, 2.626, 7.673], [9.634, 1.061, 2.16], [9.237, 6.588, 6.366], [8.303, 10.202, 0.698], [4.131, 3.225, 2.444], [7.827, 6.454, 2.745], [4.859, 10.631, 6.629], [9.862, 1.723, 4.694], [8.203, 7.319, 8.555], [10.244, 5.88, 3.856], [8.498, 4.004, 6.064], [10.733, 6.777, 1.393], [7.337, 0.72, 3.411], [1.988, 1.225, 0.041], [8.198, 3.792, 3.354], [9.633, 9.6, 9.22], [0.597, 8.101, 8.222], [2.2, 8.319, 2.892], [1.102, 0.67, 8.088], [5.172, 0.844, 1.767], [6.168, 0.015, 10.297], [1.873, 7.02, 10.429], [3.774, 9.395, 0.49], [4.233, 6.832, 1.242], [2.503, 0.978, 5.206], [2.025, 3.662, 4.822]], "Ta": [[7.124, 8.131, 3.405], [1.967, 4.128, 6.568], [7.292, 3.052, 7.226], [7.026, 0.52, 1.458]]}}, "structure_relaxed_by_dft": {"cubic_cell_side_angstrom": 10.682, "positions_angstrom": {"Hf": [[9.207, 0.07, 4.273], [3.843, 7.537, 10.005], [8.84, 5.864, 0.963], [0.377, 7.847, 3.084], [6.169, 3.207, 3.366], [5.762, 0.245, 4.908], [9.95, 2.849, 2.931], [8.763, 5.539, 4.555], [7.666, 9.021, 9.771], [0.066, 7.893, 10.219], [3.752, 0.692, 0.212], [7.636, 8.072, 6.59], [9.763, 5.626, 7.75], [6.475, 5.995, 8.857], [3.941, 3.636, 8.691], [4.27, 8.844, 2.235], [0.761, 0.379, 1.633], [2.229, 7.185, 6.688], [8.005, 3.128, 10.09], [2.273, 9.692, 4.508], [0.783, 2.219, 9.118], [5.844, 0.571, 8.244], [5.299, 6.13, 4.975], [2.966, 2.212, 3.472], [3.033, 0.656, 7.135], [1.139, 5.092, 0.455], [4.409, 4.991, 1.329], [0.131, 9.509, 7.386]], "O": [[3.491, 6.705, 5.252], [2.548, 4.968, 1.788], [6.544, 9.052, 1.792], [1.167, 2.447, 2.486], [3.498, 7.672, 8.11], [9.153, 8.75, 3.285], [8.102, 4.479, 8.436], [1.931, 3.781, 9.843], [5.51, 5.092, 3.096], [9.414, 9.808, 6.065], [6.123, 4.144, 5.317], [5.963, 7.742, 9.775], [4.531, 5.386, 9.915], [8.752, 7.704, 0.215], [1.026, 8.076, 5.06], [7.151, 9.657, 7.867], [2.691, 0.435, 2.325], [7.108, 2.39, 1.123], [6.044, 6.807, 6.925], [4.917, 1.963, 4.343], [0.497, 9.189, 1.041], [3.862, 0.173, 8.922], [7.142, 2.155, 8.599], [4.288, 9.829, 4.078], [2.213, 9.451, 6.606], [9.712, 2.236, 9.96], [7.265, 6.876, 4.86], [10.181, 5.79, 9.769], [4.705, 2.133, 7.443], [7.186, 9.386, 4.85], [5.408, 7.653, 3.586], [4.426, 2.488, 10.227], [7.039, 1.582, 6.09], [0.485, 10.213, 3.609], [0.716, 5.677, 6.367], [0.08, 3.683, 7.718], [7.242, 5.022, 0.04], [5.712, 4.353, 7.889], [2.972, 5.043, 7.34], [9.962, 4.157, 1.188], [2.356, 2.569, 7.645], [9.572, 1.085, 2.194], [9.209, 6.855, 6.208], [8.392, 10.34, 0.483], [4.401, 3.064, 2.217], [7.955, 6.428, 2.635], [4.875, 10.433, 6.596], [9.878, 1.868, 4.677], [8.149, 7.17, 8.432], [10.442, 5.95, 3.749], [8.652, 4.227, 6.122], [0.069, 6.697, 1.383], [7.277, 0.785, 3.364], [1.7, 1.075, 10.617], [8.18, 3.846, 3.41], [9.731, 9.367, 9.076], [0.584, 7.624, 8.083], [2.391, 8.368, 2.888], [0.977, 0.557, 7.931], [5.088, 0.322, 1.742], [6.196, 0.005, 10.174], [1.924, 6.827, 10.341], [3.606, 9.281, 0.324], [4.395, 6.992, 1.327], [2.542, 0.961, 5.124], [2.209, 3.604, 4.783]], "Ta": [[7.285, 8.125, 3.241], [1.632, 4.036, 6.5], [7.081, 3.336, 6.856], [6.99, 0.463, 1.377]]}}, "run_times": ["melt and quench on the learned potential PET-MAD-S 1.6 (with VASP's single points, to correct its pressure), 5 runs (98 atoms): 3,164 to 7,635 s each on 4 vCPUs (AMD EPYC, Intel Xeon).", "r²SCAN+rVV10 relaxation in VASP, 6 runs (98 to 102 atoms): 410 to 1,609 s each on 16 vCPUs (AMD EPYC, Intel Xeon).", "r²SCAN response to a field in VASP, 4 runs (98 to 102 atoms): 1,669 to 2,129 s each on 16 vCPUs (AMD EPYC).", "r²SCAN+rVV10 force constants in VASP, 4 runs (98 to 102 atoms): 548 to 684 s each on 16 vCPUs (AMD EPYC, Intel Xeon).", "r²SCAN+rVV10 elastic constants in VASP, 6 runs (98 to 102 atoms): 1,200 to 2,119 s each on 16 vCPUs (AMD EPYC, Intel Xeon).", "HSE06 levels in VASP, 4 runs (98 to 102 atoms): 203 to 363 s each on 16 vCPUs (AMD EPYC, Intel Xeon).", "r²SCAN optical spectrum in VASP, 4 runs (98 to 102 atoms): 509 to 821 s each on 16 vCPUs (AMD EPYC, Intel Xeon).", "melt and quench on the learned potential PET-MAD-S 1.6 (102 atoms): 5,994 s on 4 vCPUs (AMD EPYC)."]}